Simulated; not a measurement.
{"case": "P in place of Si at the interface of TiC(111) on 4H-SiC(000-1)", "method": "The results below are calculated by density functional theory, and not measured. Each follows the name of its functional. The learned potential PET-MAD relaxed 79 starting structures. From its lowest and displacements of the best, r²SCAN in our DFT code (PAW, 500 eV, Gaussian smearing of 0.1 eV) relaxed 13 to 0.02 eV/Å on a shifted 4×4 k-mesh, and gave the listed sites' values on 8×8. The slab has a dipole correction. Its two ends are held, at the distance that PET-MAD's relaxation or else the clean cell gave, unless r²SCAN's stress across it was over 0.3 GPa and so reset that. HSE06, also in our DFT code, ran on the whole cell at r²SCAN's structures. Its value is its difference from r²SCAN on 5×5, added to r²SCAN's. Taking that on 4×4 instead moves the energies and shifts that are given by up to 0.04 eV. For 3 of HSE06's sites our DFT code warned that a state with a gap or unpaired electrons might lie lower, which wasn't pursued. Band edges are the bulk crystal's in the same functional, placed in the cell by the potential at its atoms. For the lower density, only each region's lowest site, and any undistorted rival of a distorted one, were relaxed again by r²SCAN in a wider cell, with spin where they had it and values on 3×3. The meshes leave a change of under about 0.03 eV between the densities unresolved. A site has spin only where a moment is given. Nothing has spin–orbit coupling.", "check_against_measurements": "Too few measurements were found to check this method on compounds: r²SCAN missed 5 measured shifts of the barrier, all but one by hydrogen at an unknown density, by 0.06 eV (root mean square), against 0.14 eV for guessing no change. At contacts on Si and Ge the same method failed its checks of both segregation energies and shifts. No measurement tested a segregation or partition energy at a contact on a compound, which site is lowest, the barriers themselves, or any value in HSE06 or at the lower density.", "numerical_checks": "In 24 cases at contacts, r²SCAN single points in VASP came within 0.08 eV of our DFT code's for one segregation energy each and any shift, and a finer k-mesh moved those by up to 0.04 eV. A longer search found no lower site for that energy but for a form of Se in Si that only a dense sheet can take. A slab thinner by a fifth moved four dopants' energies at one contact by up to 0.07 eV from the semiconductor's interior and 0.13 eV from the metal's.", "limits": "This is one ordered interface at 0 K, with one dopant atom in each cell. It has no steps, dislocations, vacancies, clusters or second phases, which can dominate a real sample, and nothing tests whether so much of the dopant would dissolve.", "interface": "Calculated figures here are r²SCAN's, unless another method is named. TiC (rock salt, space group Fm-3m, with a = 4.33 Å before straining) is laid with its (111) face on 4H-SiC(000-1), and its [−1 0 1] direction along the semiconductor's [1 1 −2 0]. The semiconductor has r²SCAN's own lattice, and the contact is strained to fit it, by +0.6% both along that direction and across it. That leaves it under a mean tension of 2.2 GPa, which a relaxed film lacks. That stress lowers a dopant's energy inside the contact by about 0.07 eV for each 5 Å³ that it adds, and does the opposite for one that shrinks the crystal. This orientation was picked because it fits a small cell, and needn't be the one in which a real film grows. The 4H-SiC ends in a plane of 4 C. The next plane has 4 Ti, and the one over it 4 C. The bonds from the semiconductor to the contact, up to 1.2 times the sum of the covalent radii, are 12 C–Ti of 2.45 Å and 12 Si–Ti of 2.94 Å. The slab has 23 Å of the semiconductor under 16 Å of the contact. The contact's far face is held on the strained crystal's sites, and is bare. Hydrogen closes every bond of the semiconductor's far face. A thick or doped crystal would screen the semiconductor's polarisation, but this slab doesn't, so an electron's energy rises by 0.025 eV for each Å of depth. The learned potential PET-MAD searched over where the contact begins and how the two lie, and r²SCAN relaxed 3 of its lowest structures. The lowest of those was taken, with chemical potentials in the middle of their range. Short anneals with that potential then found no lower arrangement of the same atoms. The search may have missed a lower structure, and kept only abrupt ones, so any mixing or further reaction of the two crystals is left out. The structure wasn't compared with a measured one.", "definitions": "The segregation energy is that of the cell with P on the lowest site found at the interface, less that with it on the lowest found in one side's interior, both in place of Si. It is negative where the dopant prefers the interface, which reaches from about 4.2 Å under the boundary to 3.9 Å over it. The boundary is the height at which 4H-SiC, below, meets TiC. The energies in sites count from that lowest site at the interface. Every cell is neutral and has one dopant, so in an interior too the dopants form a sheet. Its carriers can pass to the other side, 1 to 2 nm away, so that reference isn't a bulk crystal's at a set Fermi level. The shift is the doped cell's barrier for electrons less the clean cell's, from the electrostatic potential at the deep atoms of each side, so that it includes any band bending in the first 1 to 2 nm. The barrier for holes changes by as much the other way. A barrier lies between the Fermi level and a band edge of bulk 4H-SiC, and is negative where the Fermi level is in that band. P was also tried in place of Ti, with DFT only where the potential put that near the lowest. Sites that replace different atoms are compared at the chemical potentials that the crystals SiC and TiC set. It wasn't tried in place of C or as an interstitial, where it may lie lower.", "warnings": ["Inside 4H-SiC the dopant trades some charge with TiC, which lowers that reference by an amount that depends on its depth and density.", "Some of these results are doubtful; see the notes after them."], "dopant_density_in_1e14_per_cm2": 3.05, "segregation_energy_eV": {"from the interior of 4H-SiC": {"r2SCAN": -0.24, "HSE06": -0.18}}, "electron_barrier_shift_eV": {"r2SCAN": -0.5, "HSE06": -0.48}, "lowest_site_at_the_interface": {"relaxed_in": "r2SCAN", "place": "the second atomic layer of 4H-SiC", "sort": "in place of Si", "height_over_the_boundary_A": -1.5, "neighbours": "4 C at 1.82 to 1.86 Å and 3 Ti at 2.99 Å", "replaces_atom": 51}, "barriers_eV": {"r2SCAN": {"clean": {"for electrons": 0.42, "for holes": 2.18}, "doped": {"for electrons": -0.08, "for holes": 2.68}}, "HSE06": {"clean": {"for electrons": 0.42, "for holes": 2.72}, "doped": {"for electrons": -0.06, "for holes": 3.2}}}, "at_a_lower_density_in_r2SCAN": {"dopant_density_in_1e14_per_cm2": 0.76, "segregation_energy_eV": {"from the interior of 4H-SiC": -0.19}, "electron_barrier_shift_eV": -0.13, "neighbours_at_the_interface": "4 C at 1.80 to 1.84 Å and 3 Ti at 3.00 Å"}, "sites": [{"relaxed_in": "r2SCAN", "place": "the interior of 4H-SiC", "sort": "in place of Si", "height_over_the_boundary_A": -14.1, "neighbours": "4 C at 1.82 to 1.85 Å", "replaces_atom": 38, "counts_as_the_interface": false, "energy_eV": {"r2SCAN": 0.24, "HSE06": 0.18}, "raises_the_upper_ends_levels_against_the_lowers_by_eV": {"r2SCAN": 1.04}}, {"relaxed_in": "r2SCAN", "place": "the interior of 4H-SiC", "sort": "in place of Si", "height_over_the_boundary_A": -11.6, "neighbours": "4 C at 1.83 to 1.84 Å", "replaces_atom": 49, "counts_as_the_interface": false, "energy_eV": {"r2SCAN": 0.27}, "raises_the_upper_ends_levels_against_the_lowers_by_eV": {"r2SCAN": 1.01}}, {"relaxed_in": "r2SCAN", "place": "the sixth atomic layer of 4H-SiC", "sort": "in place of Si", "height_over_the_boundary_A": -6.5, "neighbours": "4 C at 1.83 to 1.84 Å", "replaces_atom": 45, "counts_as_the_interface": false, "energy_eV": {"r2SCAN": 0.22}, "raises_the_upper_ends_levels_against_the_lowers_by_eV": {"r2SCAN": 0.84}}, {"relaxed_in": "r2SCAN", "place": "the fourth atomic layer of 4H-SiC", "sort": "in place of Si", "height_over_the_boundary_A": -4.0, "neighbours": "4 C at 1.83 Å", "replaces_atom": 53, "counts_as_the_interface": true, "energy_eV": {"r2SCAN": 0.07, "HSE06": 0.04}, "electron_barrier_shift_eV": {"r2SCAN": -0.74, "HSE06": -0.74}}, {"relaxed_in": "r2SCAN", "place": "the second atomic layer of 4H-SiC", "sort": "in place of Si", "height_over_the_boundary_A": -1.8, "neighbours": "3 C at 1.79 to 1.80 Å, 4 Si at 2.48 to 2.78 Å and 1 Ti at 2.81 Å", "replaces_atom": 51, "moved_off_that_site_A": 0.8, "counts_as_the_interface": true, "energy_eV": {"r2SCAN": 1.39}, "electron_barrier_shift_eV": {"r2SCAN": 0.14}}, {"relaxed_in": "r2SCAN", "place": "the second atomic layer of 4H-SiC", "sort": "in place of Si", "height_over_the_boundary_A": -1.5, "neighbours": "4 C at 1.82 to 1.86 Å and 3 Ti at 2.99 Å", "replaces_atom": 51, "counts_as_the_interface": true, "energy_eV": {"r2SCAN": 0.0, "HSE06": 0.0}, "electron_barrier_shift_eV": {"r2SCAN": -0.5, "HSE06": -0.48}}], "change_in_an_electrons_potential_energy": {"about": "In r²SCAN, with the dopant on that lowest site: the median over the other atoms in slices of 4 Å, against the deep atoms of 4H-SiC.", "height_over_the_boundary_A": [-24, -22, -18, -15, -10, -5, -2, 2, 6, 10, 14, 17], "eV": [0.0, 0.0, 0.0, 0.0, 0.0, -0.02, 0.06, 0.56, 0.52, 0.5, 0.5, 0.5]}, "structures": {"about": "Cartesian positions in Å, both relaxed in r²SCAN. The doped one has the lowest site at the interface, and began from PET-MAD's relaxed structure. Atoms count from 1.", "cell": [[6.1552, 0.0, 0.0], [3.0776, 5.3306, 0.0], [0.0, 0.0, 55.5442]], "boundary_z": 32.15, "held_atoms": [6, 7, 14, 15, 22, 23, 30, 31, 33, 34, 35, 36, 118, 119, 125, 126, 132, 133, 139, 140], "clean": ["Si 9.221 5.322 15.537", "C 9.221 5.321 13.645", "Si 4.604 0.879 13.018", "C 4.604 0.879 11.133", "Si 3.065 1.767 10.498", "C 3.064 1.767 8.605", "Si 4.603 0.878 7.989", "C 4.605 0.880 16.171", "Si 7.683 2.657 15.537", "C 7.682 2.656 13.645", "Si 6.143 3.545 13.018", "C 6.142 3.544 11.133", "Si 4.604 4.432 10.498", "C 4.603 4.432 8.604", "Si 6.142 3.543 7.989", "C 6.144 3.545 16.171", "Si 6.144 5.322 15.537", "C 6.143 5.321 13.645", "Si 1.527 0.879 13.018", "C 1.526 0.879 11.133", "Si 6.142 1.767 10.498", "C 6.142 1.767 8.605", "Si 1.525 0.878 7.989", "C 1.528 0.880 16.171", "Si 4.605 2.657 15.537", "C 4.604 2.656 13.645", "Si 3.065 3.545 13.018", "C 3.065 3.544 11.133", "Si 7.681 4.432 10.498", "C 7.681 4.432 8.604", "Si 3.064 3.543 7.989", "C 3.066 3.545 16.171", "H 4.603 0.879 6.500", "H 6.142 3.544 6.500", "H 1.525 0.878 6.500", "H 3.064 3.544 6.500", "C 3.067 1.769 18.684", "Si 4.606 0.880 18.057", "C 4.606 4.434 18.684", "Si 6.145 3.545 18.056", "C 6.145 1.769 18.684", "Si 1.528 0.880 18.056", "C 7.683 4.434 18.684", "Si 3.067 3.545 18.057", "Si 9.224 5.324 25.614", "C 9.223 5.323 23.723", "Si 4.607 0.881 23.095", "C 4.606 0.881 21.210", "Si 3.068 1.769 20.576", "C 4.610 0.883 31.307", "Si 3.072 1.772 30.651", "C 3.070 1.770 28.759", "Si 4.608 0.882 28.135", "C 4.608 0.882 26.249", "Ti 7.701 2.667 32.985", "C 3.080 1.777 34.070", "Ti 6.160 3.555 35.390", "C 7.698 2.666 36.597", "Ti 4.620 4.443 37.843", "Si 7.685 2.658 25.614", "C 7.685 2.658 23.723", "Si 6.146 3.546 23.095", "C 6.145 3.546 21.210", "Si 4.606 4.434 20.576", "C 6.149 3.548 31.307", "Si 4.611 4.437 30.651", "C 4.608 4.436 28.759", "Si 6.147 3.547 28.135", "C 6.147 3.547 26.249", "Ti 9.239 5.333 32.985", "C 4.619 4.442 34.070", "Ti 4.621 0.890 35.390", "C 9.237 5.331 36.598", "Ti 3.081 1.778 37.843", "Si 6.146 5.324 25.614", "C 6.146 5.323 23.723", "Si 1.529 0.881 23.095", "C 1.529 0.881 21.210", "Si 6.145 1.769 20.576", "C 1.532 0.883 31.308", "Si 6.150 1.772 30.651", "C 6.147 1.770 28.759", "Si 1.531 0.882 28.135", "C 1.530 0.882 26.249", "Ti 4.623 2.668 32.985", "C 6.158 1.777 34.070", "Ti 3.082 3.555 35.390", "C 4.620 2.666 36.597", "Ti 7.697 4.443 37.843", "Si 4.608 2.658 25.614", "C 4.607 2.658 23.723", "Si 3.068 3.546 23.095", "C 3.068 3.546 21.210", "Si 7.684 4.434 20.576", "C 3.071 3.548 31.308", "Si 7.689 4.437 30.651", "C 7.686 4.436 28.759", "Si 3.070 3.547 28.135", "C 3.069 3.547 26.249", "Ti 6.162 5.333 32.985", "C 7.697 4.442 34.070", "Ti 1.543 0.890 35.390", "C 6.159 5.331 36.597", "Ti 6.159 1.778 37.843", "C 1.540 0.888 39.093", "Ti 4.616 2.664 40.321", "C 3.079 3.554 39.093", "Ti 6.155 5.329 40.321", "C 4.618 0.888 39.093", "Ti 7.694 2.664 40.321", "C 6.157 3.554 39.093", "Ti 9.232 5.329 40.321", "C 6.152 1.774 41.585", "Ti 3.070 3.548 42.807", "C 4.608 2.660 44.081", "Ti 7.678 4.432 45.299", "C 3.065 3.546 46.578", "Ti 6.136 5.319 47.799", "C 7.675 4.431 49.044", "C 7.691 4.440 41.585", "Ti 1.531 0.883 42.807", "C 6.147 5.325 44.081", "Ti 6.139 1.767 45.299", "C 1.526 0.881 46.578", "Ti 4.597 2.654 47.799", "C 6.136 1.766 49.044", "C 3.075 1.774 41.585", "Ti 6.147 3.548 42.807", "C 7.685 2.660 44.081", "Ti 4.600 4.432 45.299", "C 6.142 3.546 46.578", "Ti 9.214 5.319 47.799", "C 4.597 4.431 49.044", "C 4.614 4.440 41.585", "Ti 4.608 0.883 42.807", "C 9.224 5.325 44.081", "Ti 3.061 1.767 45.299", "C 4.604 0.881 46.577", "Ti 7.675 2.654 47.799", "C 3.059 1.766 49.044"], "doped": ["Si 9.227 5.328 15.469", "C 9.224 5.326 13.577", "Si 4.608 0.884 12.949", "C 4.606 0.881 11.063", "Si 3.066 1.769 10.428", "C 3.064 1.767 8.534", "Si 4.603 0.878 7.918", "C 4.611 0.887 16.104", "Si 7.688 2.663 15.469", "C 7.686 2.661 13.577", "Si 6.146 3.549 12.949", "C 6.144 3.547 11.063", "Si 4.605 4.435 10.428", "C 4.603 4.432 8.534", "Si 6.142 3.544 7.918", "C 6.149 3.552 16.104", "Si 6.149 5.328 15.469", "C 6.147 5.326 13.577", "Si 1.530 0.884 12.949", "C 1.528 0.881 11.063", "Si 6.144 1.769 10.428", "C 6.142 1.767 8.534", "Si 1.525 0.878 7.918", "C 1.533 0.887 16.104", "Si 4.610 2.663 15.469", "C 4.608 2.661 13.577", "Si 3.069 3.549 12.949", "C 3.067 3.547 11.063", "Si 7.683 4.435 10.428", "C 7.681 4.432 8.534", "Si 3.064 3.543 7.918", "C 3.072 3.552 16.104", "H 4.603 0.879 6.429", "H 6.142 3.544 6.429", "H 1.525 0.879 6.429", "H 3.064 3.544 6.429", "C 3.074 1.778 18.618", "Si 4.613 0.889 17.990", "C 4.613 4.443 18.618", "Si 6.152 3.554 17.990", "C 6.152 1.778 18.618", "Si 1.535 0.889 17.990", "C 7.691 4.443 18.618", "Si 3.074 3.554 17.990", "Si 9.236 5.338 25.556", "C 9.234 5.336 23.662", "Si 4.618 0.894 23.031", "C 4.616 0.892 21.145", "Si 3.077 1.780 20.511", "C 4.572 0.929 31.191", "P 3.085 1.788 30.586", "C 3.085 1.787 28.722", "Si 4.631 0.893 28.076", "C 4.617 0.898 26.189", "Ti 7.704 2.676 32.994", "C 3.085 1.788 34.066", "Ti 6.165 3.566 35.378", "C 7.702 2.676 36.599", "Ti 4.625 4.453 37.846", "Si 7.698 2.673 25.550", "C 7.696 2.671 23.658", "Si 6.157 3.559 23.031", "C 6.155 3.557 21.145", "Si 4.616 4.445 20.510", "C 6.163 3.564 31.250", "Si 4.644 4.441 30.592", "C 4.626 4.450 28.692", "Si 6.162 3.563 28.064", "C 6.159 3.561 26.180", "Ti 9.238 5.341 33.039", "C 4.616 4.458 34.068", "Ti 4.621 0.903 35.401", "C 9.241 5.341 36.603", "Ti 3.086 1.788 37.851", "Si 6.159 5.338 25.550", "C 6.157 5.337 23.658", "Si 1.540 0.894 23.031", "C 1.538 0.892 21.145", "Si 6.154 1.780 20.510", "C 1.598 0.929 31.190", "Si 6.163 1.810 30.591", "C 6.162 1.790 28.693", "Si 1.538 0.893 28.076", "C 1.546 0.898 26.189", "Ti 4.623 2.677 32.996", "C 6.162 1.779 34.068", "Ti 3.087 3.560 35.401", "C 4.623 2.676 36.600", "Ti 7.701 4.453 37.846", "Si 4.620 2.673 25.550", "C 4.618 2.671 23.658", "Si 3.079 3.559 23.031", "C 3.077 3.558 21.145", "Si 7.693 4.445 20.510", "C 3.085 3.504 31.191", "Si 7.682 4.441 30.592", "C 7.698 4.450 28.693", "Si 3.084 3.572 28.075", "C 3.082 3.557 26.189", "Ti 6.163 5.343 32.994", "C 7.710 4.458 34.069", "Ti 1.553 0.903 35.401", "C 6.163 5.342 36.600", "Ti 6.163 1.789 37.846", "C 1.544 0.897 39.097", "Ti 4.620 2.673 40.323", "C 3.083 3.563 39.097", "Ti 6.159 5.338 40.324", "C 4.622 0.897 39.096", "Ti 7.697 2.673 40.323", "C 6.160 3.562 39.095", "Ti 9.236 5.338 40.323", "C 6.155 1.782 41.589", "Ti 3.072 3.555 42.809", "C 4.610 2.665 44.083", "Ti 7.679 4.436 45.300", "C 3.065 3.548 46.579", "Ti 6.136 5.320 47.799", "C 7.675 4.431 49.044", "C 7.694 4.447 41.589", "Ti 1.533 0.890 42.808", "C 6.148 5.330 44.083", "Ti 6.140 1.771 45.300", "C 1.527 0.883 46.579", "Ti 4.597 2.654 47.799", "C 6.136 1.766 49.044", "C 3.078 1.782 41.589", "Ti 6.150 3.555 42.809", "C 7.687 2.665 44.083", "Ti 4.602 4.436 45.300", "C 6.143 3.548 46.579", "Ti 9.214 5.320 47.799", "C 4.597 4.431 49.044", "C 4.617 4.447 41.589", "Ti 4.611 0.890 42.808", "C 9.226 5.330 44.083", "Ti 3.063 1.771 45.299", "C 4.604 0.883 46.579", "Ti 7.675 2.654 47.799", "C 3.059 1.766 49.044"]}, "notes_on_the_results": {"warnings": ["In r²SCAN a site in the fourth atomic layer of 4H-SiC is only 0.07 eV over the interface's lowest and gives a shift of −0.74 eV, so the shift hangs on which is taken.", "In r²SCAN the Fermi level of the doped cell lies at or past a band edge of 4H-SiC. Carriers then limit the shift, which depends on the method's gap and the slab's thickness.", "In HSE06 the Fermi level of the doped cell lies at or past a band edge of 4H-SiC. Carriers then limit the shift, which depends on the method's gap and the slab's thickness.", "The clean cell has a built-in field, so its band edges are followed to the boundary, and in r²SCAN its barriers change by 0.02 eV for each Å by which that is placed differently."]}, "run_times": ["r²SCAN relaxation in our DFT code, 21 runs (140 atoms): 135 to 517 s each on 16 vCPUs (AMD EPYC).", "search of the dopant's sites with the learned potential PET-MAD (140 atoms): 245 s on 16 vCPUs (AMD EPYC).", "r²SCAN single point in our DFT code, 18 runs (140 atoms): 85 to 1,277 s each on 16 vCPUs (AMD EPYC).", "r²SCAN single point in our DFT code (140 atoms): 8,176 s on 16 vCPUs (AMD EPYC).", "HSE06 single point in our DFT code, 8 runs (140 atoms): 234 to 498 s each on 32 vCPUs (AMD EPYC).", "r²SCAN relaxation in our DFT code, 3 runs (560 atoms): 181 to 858 s each on 32 vCPUs (AMD EPYC).", "r²SCAN single point in our DFT code, 2 runs (560 atoms): 313 to 940 s each on 32 vCPUs (AMD EPYC).", "run in our DFT code that needed a larger machine (560 atoms): 1,687 s on 32 vCPUs (AMD EPYC).", "r²SCAN single point in our DFT code (560 atoms): 1,603 s on 60 vCPUs (Intel Xeon).", "r²SCAN band edges of a bulk crystal in our DFT code, 2 runs (8 atoms): 7 s each on 16 vCPUs (AMD EPYC).", "HSE06 band edges of a bulk crystal in our DFT code (8 atoms): 13 s on 16 vCPUs (AMD EPYC)."]}